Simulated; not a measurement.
{"formula": "YRuGa", "space_group": "Pnma", "property": "orbital make-up of the electronic states", "method": {"name": "r²SCAN, with Löwdin's projections of the states", "program": "our DFT code", "known_error": "In our tests on 61 crystals, our DFT code and VASP agreed within 0.05 eV on a centre and 1 point on a share nine times in ten, but another choice of orbitals often changes a share by 10 to 60% of itself, and typically moves a centre by 0.1 eV, or by 0.3 for an early metal's d and 0.7 for a metal's p."}, "notes": ["Our DFT code projects the states on free atoms' orbitals, made orthogonal by Löwdin's method, and our own script averages over energy, so counts and shares are approximate.", "A shell's centre is the mean energy of the middle 80% of its filled states, over all its element's atoms, and its marks are the means around their 10% and 90% points. Its count includes its share of the bonds, so a formally empty shell has one too.", "Energies are from the Fermi level, and states are counted down to −12 eV, or −17 for Y 4d, Ga 4s and Ga 4p. A shell may have gaps between its marks, so its centre is a mean and needn't be a level. Weight in a distant band can pull a mark far out, and the centre too.", "Densities of states are of both spins, and are converged to about 5%, except beside narrow peaks and in dips. Those at the Fermi level are averaged over about 0.1 eV, so beside a steep edge they take in its tail.", "The rest of the states lies in shells that aren't named, such as most elements' outer s, or in no orbital, as between the atoms. Most metals' empty p shells aren't projected on, so their neighbours' counts and shares take in part of that weight.", "The d shell of Y is wide enough to take in part of the neighbours' states, so its weight in the filled states and at the Fermi level can be too high."], "structure": {"cell": {"a": 7.171, "b": 4.477, "c": 7.084}, "sites": [["Y", "4c", 0.0191, 0.25, 0.1962], ["Ru", "4c", 0.3403, 0.25, 0.9358], ["Ga", "4c", 0.1955, 0.25, 0.6041]], "relaxed_in": "r²SCAN", "starting_structure": "a calculated one from the Open Quantum Materials Database"}, "values": {"filled_shells": {"Y 4d": {"electrons_per_atom": 2.0, "centre_eV": -2.28, "lower_mark_eV": -6.0, "upper_mark_eV": -0.4}, "Ru 4d": {"electrons_per_atom": 7.5, "centre_eV": -1.87, "lower_mark_eV": -3.6, "upper_mark_eV": -0.7}, "Ga 4s": {"electrons_per_atom": 1.1, "centre_eV": -6.84, "lower_mark_eV": -7.8, "upper_mark_eV": -3.8}, "Ga 4p": {"electrons_per_atom": 2.1, "centre_eV": -2.67, "lower_mark_eV": -4.1, "upper_mark_eV": -0.7}}, "states_at_the_fermi_level_per_eV_per_atom": 0.71, "mean_states_per_eV_per_atom_in_ranges_from_the_fermi_level": {"−1.5 to 0 eV": 1.03, "−0.3 to 0 eV": 0.6, "0 to 0.3 eV": 0.71, "0 to 1.5 eV": 0.53}, "shares_at_the_fermi_level_percent": {"Ru 4d": 38, "Y 4d": 31, "Ga 4p": 22, "Ga 4s": 2, "the rest": 7}, "states_at_the_fermi_level_per_eV_per_atom_of_its_element": {"Y 4d": 0.66, "Ru 4d": 0.81, "Ga 4s": 0.047, "Ga 4p": 0.46}}, "ground_state": {"method": "r²SCAN", "program": "our DFT code", "energy_above_hull_meV_per_atom": 0, "magnetic_order": "none"}, "notes_on_the_results": {"notes": ["Within 1.5 eV of the Fermi level the density of states, per eV and atom and averaged over about 0.1 eV, is highest (1.66) at −1.20 eV. It stays above half of that from −1.68 to −0.48 eV, which reaches beyond those 1.5 eV. Within 1.5 eV of the Fermi level it is lowest (0.32) at +0.80 eV."]}, "run_times": {"this_property": ["Our DFT code, r²SCAN single point with density of states (12 atoms, 200 k-points, 1,350-point k-mesh for the density of states): 31 s on 16 vCPUs (AMD EPYC)."]}}